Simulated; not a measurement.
{"formula": "Ti4CuAg", "space_group": "P4/mmm", "property": "optical response and colour of a metal", "method": {"name": "r²SCAN", "program": "dft", "known_error": "In our tests on 21 metals, its reflectance near 633 nm missed the measured one by 4 percentage points in the median, but by 19 to 28 in copper, TiN and AuAl₂, and in an earlier test by 38 in VN."}, "notes": ["The spectrum is that of independent particles, without local fields or spin–orbit coupling. The free electrons' damping isn't calculated, but taken as 0.1 eV. The transitions between bands are smeared by 0.1 eV, and their lifetimes, which would smooth peaks and dips, are left out.", "A reflectance is a flat surface's at normal incidence, and the colour is that of its mirror reflection in daylight. They and ε are means over polarisations. The film is free-standing and has that mean ε, and the sunlight is AM1.5G. The sphere is far smaller than the wavelength, and a value for a range is a mean over photon energy.", "The lowest plasmon is taken as the first energy at which ε₁ rises through zero with an ε₂ under 2, or under 5 if that zero is sharp. The strongest peak of energy loss can lie far higher. Over 8 eV ε₁ often grazes zero, so the plasmon can be many eV wide, and another zero could have counted. Its energy hasn't been tested against measurement."], "structure": {"cell": {"a": 2.934, "c": 11.245}, "sites": [["Ti", "2g", 0, 0, 0.3186], ["Ti", "2h", 0.5, 0.5, 0.152], ["Cu", "1a", 0, 0, 0], ["Ag", "1d", 0.5, 0.5, 0.5]], "relaxed_in": "r²SCAN", "starting_structure": "a calculated one from the Materials Project"}, "values": {"unscreened_plasma_energy_of_free_electrons_eV": 3.02, "least_unscreened_plasma_energy_over_polarisations_eV": 2.68, "polarisation_of_plasmon_and_onset": "across c", "lowest_plasmon_eV": 12.35, "interband_onset_eV": null, "reflectance_percent": {"450 nm": 58, "550 nm": 62, "633 nm": 61, "650 nm": 61}, "permittivity_at_633_nm": {"ε1": -1.6, "ε2": 30}, "interband_ε2": {"0.5 eV": 65, "0.75 eV": 45, "1 eV": 33, "1.25 eV": 35, "1.5 eV": 31, "2 eV": 29, "3 eV": 12, "5 eV": 6.1}, "plasmonic_quality_−ε1/ε2_at_633_nm": 0.05, "colour_CIELAB": {"L*": 83, "a*": -3, "b*": 3, "C*": 4}, "sunlight_absorbed_by_an_opaque_piece_percent": 40, "daylight_through_a_10_nm_film_percent": 16, "width_of_hyperbolic_range_eV": 0.0, "absorption_of_a_small_sphere_in_water_um2_per_um3": {"400 to 700 nm": 14, "700 to 1350 nm": 3.8}, "mean_interband_ε2_from_800_to_2500_nm": 39}, "ground_state": {"method": "r²SCAN", "program": "dft", "energy_above_hull_meV_per_atom": 0, "magnetic_order": "none"}, "notes_on_the_results": {"notes": ["The free electrons' plasma energy is 3.02 eV (3.2 across c and 2.7 along c). The plasmon is given for light polarised across c, where the crystal conducts best. That polarisation's ε₁ first rises through zero at 0.46 eV, but with an ε₂ of 56 that is too damped to count as a plasmon. The lowest zero that is sharp, or has little loss, is the plasmon at 12.35 eV.", "Up to 8 eV, the mean ε₂ of the transitions between bands has a local peak of 7.6 at 6.0 eV. For light polarised across c, the ε₂ of the transitions between bands is already over 1 at 0.3 eV, the lowest energy that is looked at, so no onset is given. A clear window, in which it stays under 1 just above the plasmon, is looked for only where the plasmon lies under 5 eV.", "At 633 nm, depending on the polarisation, it reflects 62% across c and 57% along c, a contrast of 5 points.", "Between 0.5 and 5 eV, a small sphere of it in water absorbs with its most prominent peak at 4.92 eV, where its cross-section for each volume is 86 μm² per μm³ and ε is −3.1 + 5.3i for the polarisation that absorbs most. The sphere's plasmon needs ε₁ near −3.5 and a small ε₂.", "From 0.46 eV to 1.00 eV, ε₁ is negative for one polarisation and positive for another, and that is the widest of several such stretches. But to count as hyperbolic it has to be larger in size than ε₂ in both, and no such range is 0.05 eV wide. Within that stretch it comes nearest at 0.60 eV, where ε is 16 + 52i across c and −29 + 76i along c."]}, "run_times": {"this_property": ["r²SCAN single point with independent-particle optics (6 atoms, 676 k-points, 338-point k-mesh for the optics, 94 bands, k·p interpolation between the k-points): 64 s on 4 vCPUs (AMD EPYC)."]}}